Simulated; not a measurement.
{"formula": "C12H14N4", "space_group": "P-1", "property": "electronic permittivity and Born charges", "method": {"name": "HSE06 perturbation theory, with the ions held, on the structure from r²SCAN+rVV10", "program": "dft", "known_error": "In our tests of HSE06 on 19 crystals without moments, the electronic permittivity was typically 2% from the measured one, and at worst 35% too low, but no tested crystal was molecular or hydrogen-bonded."}, "notes": ["The indices and the reflectance, at normal incidence, hold well below the gap and above the vibrations, and the polarisability is by Clausius and Mossotti's relation. A single permittivity is a mean over directions, and the single index and the reflectance follow from the mean electronic permittivity. The principal indices are listed lowest first, and the birefringence is their spread.", "Tensors have x along a and y in the plane of a and b, and a Born tensor is that of the atom at its site's listed position, with a row for each direction of the field. An element's sites are numbered in the structure's order.", "The structure's stability wasn't tested in HSE06.", "The remaining notes are on the crystal's structure and ground state.", "In a crystal of molecules, the gap in r²SCAN+rVV10 was typically 35 to 45% narrower than by G₀W₀ in our tests."], "values": {"electronic_permittivity": 3.13, "refractive_index": 1.77, "principal_refractive_indices": [1.534, 1.79, 1.954], "birefringence": 0.42, "reflectance_below_the_gap": 0.077, "electronic_polarisability_Å3_per_formula_unit": 23.3, "electronic_permittivity_tensor": [[3.01, 0.34, 0.65], [0.34, 3.21, -0.01], [0.65, -0.01, 3.16]], "born_charges_e": [{"site": "C1", "mean": -0.09, "tensor": [[-0.16, 0.05, 0], [-0.11, -0.11, -0.21], [0.06, -0.02, 0]]}, {"site": "C2", "mean": -0.1, "tensor": [[-0.09, 0.06, 0.02], [0.18, -0.01, 0.1], [-0.04, -0.03, -0.19]]}, {"site": "C3", "mean": -0.08, "tensor": [[-0.15, 0.07, -0.13], [0.03, 0.06, -0.01], [-0.2, -0.01, -0.15]]}, {"site": "C4", "mean": 0.31, "tensor": [[0.36, -0.01, 0.14], [0.03, 0.14, 0.1], [0.03, 0.05, 0.44]]}, {"site": "C5", "mean": 0.28, "tensor": [[0.41, 0.05, 0.2], [-0.01, -0.07, -0.01], [0.08, 0.14, 0.5]]}, {"site": "C6", "mean": 1.27, "tensor": [[0.9, 0.1, 0.59], [0.23, 1.82, -0.38], [0.72, -0.32, 1.1]]}, {"site": "H1", "mean": 0.12, "tensor": [[0.18, 0, -0.04], [0, 0.12, 0.11], [-0.03, 0.1, 0.05]]}, {"site": "H2", "mean": -0.02, "tensor": [[-0.16, -0.05, 0.02], [-0.18, 0.05, 0], [-0.06, 0.05, 0.06]]}, {"site": "H3", "mean": 0.01, "tensor": [[-0.1, 0.11, 0.02], [0.13, 0.05, -0.05], [-0.05, -0.04, 0.07]]}, {"site": "H4", "mean": -0.03, "tensor": [[0.05, 0.02, -0.07], [0.03, -0.01, -0.17], [0.04, -0.11, -0.14]]}, {"site": "H5", "mean": 0.02, "tensor": [[0.06, 0.03, -0.07], [-0.01, 0.16, 0.04], [0.02, 0.01, -0.14]]}, {"site": "H6", "mean": 0.12, "tensor": [[0.13, -0.08, -0.05], [-0.09, 0.09, -0.02], [-0.01, -0.01, 0.14]]}, {"site": "H7", "mean": 0.63, "tensor": [[0.29, 0.02, -0.11], [0.05, 1.34, 0.05], [-0.16, 0.05, 0.27]]}, {"site": "N1", "mean": -1.21, "tensor": [[-0.91, -0.26, -0.3], [-0.25, -1.8, -0.24], [-0.27, -0.1, -0.91]]}, {"site": "N2", "mean": -1.24, "tensor": [[-0.81, -0.13, -0.21], [-0.03, -1.83, 0.68], [-0.15, 0.25, -1.09]]}]}, "structure": {"cell": {"a": 4.797, "b": 5.087, "c": 10.033, "alpha": 105.15, "beta": 93.02, "gamma": 93.26}, "sites": [["C", "2i", 0.0292, 0.3601, 0.1009], ["C", "2i", 0.1778, 0.7276, 0.0054], ["C", "2i", 0.2093, 0.5899, 0.108], ["C", "2i", 0.2409, 0.0542, 0.6313], ["C", "2i", 0.259, 0.34, 0.6035], ["C", "2i", 0.4281, 0.6873, 0.2211], ["H", "2i", 0.0485, 0.249, 0.1791], ["H", "2i", 0.0314, -0.0034, 0.6575], ["H", "2i", 0.0696, 0.4466, 0.6299], ["H", "2i", 0.2908, 0.8945, 0.5407], ["H", "2i", 0.2947, 0.3329, 0.496], ["H", "2i", 0.3172, 0.9041, 0.0089], ["H", "2i", 0.4929, 0.3144, 0.2647], ["N", "2i", 0.4457, 0.07, 0.748], ["N", "2i", 0.5003, 0.5228, 0.3036]], "relaxed_in": "r²SCAN+rVV10", "starting_structure": "a measured one from the Crystallography Open Database"}, "ground_state": {"method": "r²SCAN+rVV10", "program": "dft", "energy_above_hull_meV_per_atom": 167, "magnetic_order": "none"}, "run_times": {"this_property": ["HSE06 single point (30 atoms, 24 k-points): 13 s on 16 vCPUs (Intel Xeon).", "HSE06 DFPT permittivity and Born charges with their ground state (30 atoms, 24 k-points, further k-points of its own for the field's response): 2.1 min on 16 vCPUs (Intel Xeon).", "Together these used 37 vCPU-minutes."]}}